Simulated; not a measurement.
{"formula": "YScRh", "space_group": "P2_1/m", "property": "Bader charges", "method": {"name": "r²SCAN, with Bader's analysis of the density", "program": "our DFT code", "known_error": "In our tests on over 100 crystals, our DFT code's and VASP's mean charges of an element differed by 0.01 e in the median, and by about 0.3 e at most, in perchlorates, where our DFT code's match a calculation with all the electrons."}, "notes": ["A Bader charge is not an oxidation state: in a salt it's usually smaller, and in an alloy it also counts how the atoms share the space.", "Our own script averages the atoms' charges, and gives any maximum of the density on a bond between two like atoms of a non-metal or metalloid to those atoms.", "Electrons between the atoms, as in an electride, count as an atom's unless the density has a maximum there."], "caution": "The crystal's structure or ground state is in some doubt; see the notes after the results.", "structure": {"cell": {"a": 4.691, "b": 4.095, "c": 7.062, "beta": 91.32}, "sites": [["Y", "2e", 0.2371, 0.25, 0.368], ["Sc", "2e", 0.75, 0.25, 0.0067], ["Rh", "2e", 0.2077, 0.25, 0.7676]], "relaxed_in": "r²SCAN", "starting_structure": "a calculated one from the Alexandria database"}, "values": {"mean_charges_e": {"Y": 1.46, "Sc": 1.33, "Rh": -2.78}, "mean_basin_volumes_Å3": {"Y": 18.7, "Sc": 12.4, "Rh": 36.6}}, "ground_state": {"method": "r²SCAN", "program": "our DFT code", "energy_above_hull_meV_per_atom": 74, "magnetic_order": "none"}, "notes_on_the_results": {"notes": ["The remaining notes are on the crystal's structure and ground state.", "The crystal lies 74 meV per atom above another structure of this formula, one built by analogy with a form of TbRhSb, in space group Pnma."]}, "run_times": {"this_property": ["Our DFT code, r²SCAN single point with Bader charges (6 atoms, 640 k-points): 36 s on 4 vCPUs (Intel Xeon)."]}}